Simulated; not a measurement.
{"material": "Pm-3n V₃Sb(100) on I4/mcm TiSb₂(110)", "family": "joints between two conductors", "design": {"substrate": "TiSb2", "film": "V3Sb", "fit": 1}, "method": "One abrupt interface between two stoichiometric slabs in vacuum, at 0 K, with the film strained to the substrate. Indices are on the axes of each space group's standard setting. Each crystal was relaxed beforehand in r²SCAN+rVV10 in VASP. The learned potential PET-MAD ranked its faces and endings, and with D3 chose the arrangement, and but for magnetic metals and some other magnets set the film's thinning and inner displacements and each slab's far face, which DFT holds as they are. r²SCAN+rVV10 in our DFT code (PAW, 480 eV, dipole correction) relaxed up to 6 Å on each side of the interface, and the same atoms of each slab alone, for up to three pairs of endings. The values are those of the pair with the highest work of separation less the cost of its two cuts, which is the potential's less what the bare slabs gain in DFT.", "check_against_measurements": {"summary": "The works were compared with published values for 30 pairs. The 6 pairs of solid elements, whose values rest on estimated surface energies, were 0.27 J/m² off (root mean square), but the 24 of a metal on a carbide, nitride or boride, mostly measured as liquid drops and then raised by 28% (the median by which the solid metals' calculated surface energies exceed their liquids' measured surface tensions), were 1.3 J/m² too high on average, and their differences hardly beat predicting none (1.15 against 1.26 J/m²). The work functions of 41 faces, nearly all of elements, were 0.31 eV off, and 0.11 eV too low on average. Works between other compounds, and the distance, are unchecked. About a fifth of the library was added after this comparison: most of its magnets, ordered alloys and semimetals, every crystal of over 24 atoms, and those with Pr, Nd or a noble gas.", "properties": {"work of separation": {"bar": "missed, with an error in a change of 1.18 J/m², against a bar of 0.45 and 1.44 for predicting no change", "least_change_taken_as_resolved": "1.45 J/m²"}, "contact potential": {"bar": "missed, with an error in a change of 0.41 eV, against a bar of 0.30 and 0.82 for predicting no change", "least_change_taken_as_resolved": "0.45 eV"}}}, "warnings": ["Nothing tests how far the two crystals would react in time, or whether this interface could be grown. Other faces, endings or oxygen contents can give very different values."], "caution": "Some of these results are doubtful; see the notes after them.", "substrate": {"formula": "TiSb2", "space_group": "I4/mcm", "lattice_lengths_A": [6.677, 6.677, 5.785], "face": "(110)", "cells_in_the_ending": 1, "outer_planes_before_relaxing": "Sb, Ti₂ at 0.9 Å, Sb at 1.9 Å", "on_the_relaxed_bare_face": "each element's outermost atom lies at a depth of 0.0 Å for Sb and 1.1 Å for Ti", "bare_work_function_eV": 4.8}, "film": {"formula": "V3Sb", "space_group": "Pm-3n", "lattice_lengths_A": [4.899, 4.899, 4.899], "face": "(100)", "cells_in_the_ending": 1, "outer_planes_before_relaxing": "V, V₂Sb at 1.2 Å, V at 2.4 Å", "on_the_relaxed_bare_face": "each element's outermost atom lies at a depth of 0.0 Å for V and 0.9 Å for Sb", "note": "The lattice lengths are the unstrained crystal's, and the bare levels the strained film's.", "bare_work_function_eV": 3.49}, "fit": "6 cells of V₃Sb(100) on 5 of TiSb₂(110), with [001] along [1-10], in 136.6 Å² and 210 atoms; the film is strained by −1.6% and −3.6% in the plane and +1.5% along its normal", "values": {"work_of_separation_J_per_m2": 2.72, "shortest_distance_across_A": 2.52, "contact_potential_eV": -1.31}, "standard_errors": {}, "definitions": {"work_of_separation_J_per_m2": "The energy to part the interface into two relaxed slabs, with the film still strained.", "shortest_distance_across_A": "The shortest distance between an atom of the substrate and one of the film.", "contact_potential_eV": "The film's work function less the substrate's, on the bare faces that join."}, "search": ["the learned potential PET-MAD, with D3's dispersion, relaxed 32 placings of 4 pairs of endings, and has a work of separation of 2.95 J/m² for this one", "TiSb₂ ends, before relaxing and in one cell of its face, in Sb, Ti₂ at 0.9 Å, Sb at 1.9 Å", "V₃Sb ends, before relaxing and in one cell of its face, in V, V₂Sb at 1.2 Å, V at 2.4 Å"], "other_endings": ["in the same DFT with TiSb₂ ending in Sb₂, Sb at 1.4 Å, Ti₂ at 2.4 Å, which ranks 0.30 J/m² behind: contact potential −1.52 eV and work of separation 2.44 J/m², with a bare work function of 5.01 eV for TiSb₂ and V–Sb nearest across (its joined cell's furthest atom, of Sb, moved 0.66 Å)", "in the same DFT with V₃Sb ending in V₂Sb, V at 1.2 Å, V₂Sb at 2.4 Å, which ranks 0.49 J/m² behind: contact potential −0.47 eV and work of separation 2.34 J/m², with a bare work function of 4.32 eV for V₃Sb and V–Sb nearest across (its joined cell's furthest atom, of Sb, moved 0.95 Å)"], "bonding": "shortest distance across 2.52 Å (V–Ti, the film's atom first); contacts within 1.17 times their covalent radii and 0.7 Å of both atoms' shortest: V–Ti 8.8 per nm² at 2.52–3.03 Å, V–Sb 20.5 per nm² at 2.62–3.28 Å, Sb–Ti 4.4 per nm² at 2.95–3.29 Å", "structure": {"cell_A": [[-8.053, 4.933, 0.0], [-11.58, -9.865, 0.0], [0.0, 0.0, 38.4]], "symbols": "Sb Sb Sb Ti Ti Sb Sb Sb Sb Ti Ti Sb Sb Sb Sb Ti Ti Sb Sb Sb Sb Ti Ti Sb Sb Sb Sb Ti Ti Sb Sb Sb Sb Ti Ti Sb Sb Sb Sb Ti Ti Sb Sb Sb Sb Ti Ti Sb Sb Sb Sb Ti Ti Sb Sb Sb Sb Ti Ti Sb Sb Sb Sb Ti Ti Sb Sb Sb Sb Ti Ti Sb Sb Sb Sb Ti Ti Sb Sb Sb Sb Ti Ti Sb Sb Sb Sb Ti Ti Sb V V Sb V V V Sb V V V Sb V V V Sb V V V Sb V V V Sb V V V Sb V V V Sb V V V Sb V V V Sb V V V Sb V V V Sb V V V Sb V V V Sb V V V Sb V V V Sb V V V Sb V V V Sb V V V Sb V V V Sb V V V Sb V V V Sb V V V Sb V V V Sb V V V Sb V V V Sb V V V Sb V V V Sb V V V Sb V V V Sb V", "substrate_atoms": 90, "positions_from_the_learned_potential_A": [[-11.87, -2.9, 6.55], [-9.29, -4.48, 6.55], [-14.59, -1.22, 7.84], [-11.83, -1.23, 8.92], [-13.34, -3.7, 8.92], [-10.57, -3.7, 9.77], [-7.77, -5.42, 11.25], [-13.38, -1.98, 11.25], [-10.57, -3.7, 12.69], [-13.34, -3.7, 13.61], [-11.83, -1.23, 13.61], [-14.64, -1.3, 14.48], [-11.73, -2.8, 15.96], [-9.25, -4.32, 15.96], [-14.46, -1.01, 18.82], [-11.68, -1.29, 18.54], [-13.34, -3.64, 18.01], [-10.79, -4.05, 19.32], [-6.33, -2.9, 6.55], [-11.8, 0.45, 6.55], [-9.05, -1.22, 7.84], [-6.29, -1.23, 8.92], [-7.81, -3.7, 8.92], [-5.03, -3.7, 9.77], [-10.28, -0.48, 11.25], [-7.84, -1.98, 11.25], [-5.03, -3.7, 12.69], [-7.8, -3.7, 13.61], [-6.29, -1.23, 13.61], [-9.04, -1.2, 14.52], [-6.35, -3.14, 15.96], [-12.0, 0.31, 15.96], [-9.08, -1.27, 17.46], [-6.29, -1.24, 17.98], [-7.92, -3.58, 18.55], [-4.74, -3.21, 19.33], [-8.85, 2.03, 6.55], [-6.26, 0.45, 6.55], [-3.52, -1.22, 7.84], [-8.81, 3.7, 8.92], [-10.32, 1.23, 8.92], [-7.55, 1.23, 9.77], [-4.75, -0.48, 11.25], [-10.35, 2.95, 11.25], [-7.55, 1.23, 12.69], [-10.32, 1.23, 13.61], [-8.81, 3.7, 13.61], [-3.52, -1.22, 14.52], [-8.65, 2.15, 15.95], [-6.23, 0.68, 15.95], [-3.47, -1.14, 17.44], [-8.87, 3.66, 18.45], [-10.34, 1.23, 17.98], [-7.8, 0.84, 19.26], [-14.89, -7.83, 6.55], [-12.31, -9.42, 6.55], [-17.61, -6.16, 7.84], [-14.85, -6.17, 8.92], [-4.78, 1.23, 8.92], [-13.59, -8.63, 9.77], [-7.26, 4.45, 11.25], [-4.82, 2.95, 11.25], [-2.01, 1.23, 12.69], [-4.78, 1.23, 13.61], [-14.85, -6.17, 13.61], [-17.61, -6.16, 14.35], [-3.3, 2.01, 16.06], [-0.73, 0.44, 16.06], [-6.05, 3.68, 19.04], [-14.79, -6.13, 18.35], [-4.78, 1.16, 18.46], [-13.55, -8.56, 19.33], [-9.36, -7.83, 6.55], [-14.82, -4.48, 6.55], [-12.07, -6.16, 7.84], [-9.31, -6.17, 8.92], [-10.83, -8.63, 8.92], [-16.11, -3.7, 9.77], [-13.31, -5.42, 11.25], [-10.86, -6.92, 11.25], [-16.11, -3.7, 12.69], [-10.82, -8.63, 13.61], [-9.31, -6.17, 13.61], [-12.08, -6.17, 14.53], [-17.39, -3.09, 15.93], [-14.98, -4.57, 15.93], [-12.08, -6.16, 17.5], [-9.26, -6.14, 18.0], [-10.81, -8.56, 18.35], [-15.99, -3.5, 19.21], [-2.51, 0.43, 31.44], [-3.88, -1.79, 31.45], [-5.21, 0.55, 31.85], [-15.53, -7.26, 30.46], [-4.22, -0.05, 29.21], [-6.19, 1.16, 29.21], [-13.51, -8.49, 29.06], [-15.53, -7.26, 27.89], [-2.55, 0.37, 26.67], [-3.84, -1.73, 26.67], [-5.21, 0.55, 26.67], [-15.54, -7.25, 25.45], [-4.22, -0.05, 24.18], [-6.2, 1.16, 24.19], [-13.51, -8.49, 24.25], [-15.53, -7.27, 22.95], [-2.54, 0.38, 21.83], [-3.9, -1.83, 21.75], [-5.2, 0.53, 21.66], [-15.55, -7.26, 20.62], [-6.54, 2.9, 31.44], [-7.91, 0.67, 31.45], [-9.24, 3.02, 31.85], [-11.5, -9.72, 30.46], [-8.25, 2.42, 29.21], [-2.16, -1.31, 29.21], [-17.54, -6.02, 29.06], [-11.5, -9.72, 27.89], [-6.57, 2.84, 26.67], [-7.87, 0.73, 26.67], [-9.23, 3.02, 26.67], [-11.49, -9.73, 25.45], [-8.24, 2.41, 24.19], [-2.17, -1.3, 24.18], [-17.54, -6.02, 24.19], [-11.51, -9.73, 22.95], [-6.56, 2.86, 21.7], [-7.88, 0.71, 21.9], [-9.26, 3.01, 21.66], [-11.48, -9.75, 20.62], [-9.06, -1.21, 31.44], [-10.42, -3.44, 31.45], [-11.75, -1.09, 31.85], [-10.49, 0.96, 30.46], [-10.77, -1.69, 29.21], [-12.73, -0.49, 29.21], [-8.48, -0.27, 29.06], [-10.49, 0.96, 27.89], [-9.09, -1.27, 26.67], [-10.38, -3.38, 26.67], [-11.75, -1.09, 26.67], [-10.49, 0.96, 25.46], [-10.77, -1.7, 24.16], [-12.73, -0.48, 24.17], [-8.49, -0.29, 24.25], [-10.5, 0.95, 22.93], [-9.03, -1.18, 21.7], [-10.37, -3.35, 21.87], [-11.74, -1.08, 21.59], [-10.43, 0.96, 20.52], [-5.03, -3.68, 31.44], [-14.45, -0.97, 31.45], [-7.73, -3.56, 31.85], [-6.47, -1.5, 30.46], [-6.74, -4.16, 29.21], [-8.71, -2.95, 29.21], [-4.45, -2.74, 29.06], [-6.47, -1.5, 27.89], [-5.07, -3.74, 26.67], [-14.41, -0.91, 26.67], [-7.72, -3.56, 26.67], [-6.47, -1.5, 25.47], [-6.73, -4.15, 24.17], [-8.71, -2.96, 24.16], [-4.44, -2.72, 24.26], [-6.47, -1.51, 22.93], [-5.08, -3.75, 21.93], [-14.46, -0.99, 21.69], [-7.72, -3.55, 21.59], [-6.5, -1.45, 20.52], [-11.58, -5.32, 31.44], [-12.94, -7.55, 31.45], [-14.27, -5.2, 31.85], [-13.01, -3.15, 30.46], [-13.28, -5.81, 29.21], [-15.25, -4.6, 29.21], [-11.0, -4.38, 29.06], [-13.01, -3.15, 27.89], [-11.61, -5.38, 26.67], [-12.9, -7.49, 26.67], [-14.27, -5.2, 26.67], [-13.01, -3.15, 25.45], [-13.28, -5.81, 24.18], [-15.26, -4.59, 24.18], [-11.0, -4.39, 24.24], [-12.99, -3.13, 22.92], [-11.56, -5.29, 21.76], [-12.92, -7.52, 21.8], [-14.24, -5.21, 21.67], [-13.17, -3.08, 20.5], [-15.6, -2.86, 31.44], [-16.97, -5.08, 31.45], [-10.25, -7.67, 31.85], [-8.98, -5.61, 30.46], [-17.31, -3.34, 29.21], [-11.23, -7.07, 29.21], [-15.02, -1.91, 29.06], [-8.98, -5.61, 27.89], [-15.64, -2.91, 26.67], [-16.93, -5.02, 26.67], [-10.24, -7.67, 26.67], [-8.98, -5.61, 25.45], [-17.3, -3.34, 24.18], [-11.23, -7.06, 24.18], [-15.01, -1.89, 24.23], [-8.98, -5.59, 22.92], [-15.63, -2.91, 21.86], [-16.95, -5.06, 21.66], [-10.26, -7.65, 21.66], [-8.85, -5.72, 20.49]], "relaxed_positions_A": [[-11.87, -2.9, 6.55], [-9.29, -4.48, 6.55], [-14.59, -1.22, 7.84], [-11.83, -1.23, 8.92], [-13.34, -3.7, 8.92], [-10.57, -3.7, 9.77], [-7.77, -5.42, 11.25], [-13.38, -1.98, 11.25], [-10.57, -3.7, 12.69], [-13.34, -3.7, 13.61], [-11.83, -1.23, 13.61], [-14.63, -1.28, 14.47], [-11.72, -2.8, 15.94], [-9.25, -4.31, 15.94], [-14.44, -0.98, 18.75], [-11.61, -1.24, 18.7], [-13.37, -3.61, 17.97], [-10.79, -4.05, 19.34], [-6.33, -2.9, 6.55], [-11.8, 0.45, 6.55], [-9.05, -1.22, 7.84], [-6.29, -1.23, 8.92], [-7.81, -3.7, 8.92], [-5.03, -3.7, 9.77], [-10.28, -0.48, 11.25], [-7.84, -1.98, 11.25], [-5.03, -3.7, 12.69], [-7.8, -3.7, 13.61], [-6.29, -1.23, 13.61], [-9.04, -1.19, 14.51], [-6.34, -3.1, 15.94], [-11.96, 0.35, 15.94], [-9.07, -1.25, 17.43], [-6.28, -1.24, 18.0], [-7.9, -3.51, 18.72], [-4.74, -3.22, 19.35], [-8.85, 2.03, 6.55], [-6.26, 0.45, 6.55], [-3.52, -1.22, 7.84], [-8.81, 3.7, 8.92], [-10.32, 1.23, 8.92], [-7.55, 1.23, 9.77], [-4.75, -0.48, 11.25], [-10.35, 2.95, 11.25], [-7.55, 1.23, 12.69], [-10.32, 1.23, 13.61], [-8.81, 3.7, 13.61], [-3.51, -1.22, 14.52], [-8.66, 2.13, 15.94], [-6.25, 0.66, 15.95], [-3.45, -1.11, 17.42], [-8.91, 3.62, 18.63], [-10.33, 1.24, 18.0], [-7.84, 0.76, 19.38], [-14.89, -7.83, 6.55], [-12.31, -9.42, 6.55], [-17.61, -6.16, 7.84], [-14.85, -6.17, 8.92], [-4.78, 1.23, 8.92], [-13.59, -8.63, 9.77], [-7.26, 4.45, 11.25], [-4.82, 2.95, 11.25], [-2.01, 1.23, 12.69], [-4.78, 1.23, 13.61], [-14.85, -6.17, 13.61], [-17.63, -6.19, 14.35], [-3.28, 2.03, 16.13], [-0.73, 0.46, 16.13], [-6.05, 3.68, 18.96], [-14.71, -6.05, 18.53], [-4.8, 1.1, 18.63], [-13.55, -8.56, 19.46], [-9.36, -7.83, 6.55], [-14.82, -4.48, 6.55], [-12.07, -6.16, 7.84], [-9.31, -6.17, 8.92], [-10.83, -8.63, 8.92], [-16.11, -3.7, 9.77], [-13.31, -5.42, 11.25], [-10.86, -6.92, 11.25], [-16.11, -3.7, 12.69], [-10.82, -8.63, 13.61], [-9.31, -6.17, 13.61], [-12.09, -6.17, 14.52], [-17.41, -3.11, 15.92], [-14.99, -4.59, 15.92], [-12.06, -6.13, 17.43], [-9.22, -6.15, 17.97], [-10.79, -8.46, 18.52], [-15.96, -3.45, 19.32], [-2.54, 0.39, 31.52], [-3.9, -1.83, 31.53], [-5.23, 0.51, 31.93], [-15.55, -7.3, 30.54], [-4.25, -0.09, 29.29], [-6.21, 1.12, 29.28], [-13.54, -8.53, 29.14], [-15.55, -7.3, 27.97], [-2.57, 0.33, 26.75], [-3.86, -1.77, 26.75], [-5.23, 0.51, 26.75], [-15.58, -7.28, 25.52], [-4.25, -0.09, 24.25], [-6.23, 1.11, 24.26], [-13.53, -8.52, 24.35], [-15.51, -7.31, 22.98], [-2.57, 0.33, 21.95], [-3.92, -1.87, 21.77], [-5.22, 0.49, 21.7], [-15.61, -7.27, 20.64], [-6.56, 2.86, 31.52], [-7.93, 0.63, 31.53], [-9.26, 2.98, 31.93], [-11.53, -9.76, 30.54], [-8.27, 2.38, 29.29], [-2.19, -1.35, 29.28], [-17.56, -6.06, 29.14], [-11.52, -9.76, 27.97], [-6.6, 2.8, 26.75], [-7.89, 0.7, 26.75], [-9.26, 2.98, 26.75], [-11.49, -9.78, 25.52], [-8.27, 2.36, 24.26], [-2.19, -1.35, 24.25], [-17.57, -6.07, 24.19], [-11.56, -9.73, 22.98], [-6.59, 2.81, 21.61], [-7.9, 0.68, 22.0], [-9.29, 2.98, 21.7], [-11.47, -9.81, 20.63], [-9.08, -1.25, 31.52], [-10.45, -3.48, 31.53], [-11.78, -1.13, 31.93], [-10.52, 0.92, 30.54], [-10.79, -1.73, 29.29], [-12.76, -0.53, 29.28], [-8.5, -0.31, 29.14], [-10.51, 0.93, 27.97], [-9.12, -1.31, 26.75], [-10.41, -3.42, 26.75], [-11.77, -1.13, 26.75], [-10.52, 0.92, 25.53], [-10.81, -1.74, 24.22], [-12.74, -0.52, 24.24], [-8.53, -0.34, 24.31], [-10.53, 0.93, 22.98], [-9.04, -1.19, 21.6], [-10.38, -3.38, 21.92], [-11.77, -1.13, 21.66], [-10.46, 0.91, 20.51], [-5.06, -3.72, 31.52], [-14.47, -1.01, 31.53], [-7.75, -3.6, 31.93], [-6.49, -1.54, 30.54], [-6.76, -4.2, 29.29], [-8.73, -2.99, 29.28], [-4.48, -2.77, 29.14], [-6.49, -1.54, 27.97], [-5.09, -3.78, 26.75], [-14.43, -0.95, 26.75], [-7.75, -3.6, 26.75], [-6.49, -1.54, 25.53], [-6.76, -4.18, 24.24], [-8.73, -3.01, 24.23], [-4.46, -2.75, 24.32], [-6.48, -1.55, 22.98], [-5.09, -3.79, 21.98], [-14.49, -1.04, 21.7], [-7.75, -3.59, 21.66], [-6.52, -1.5, 20.51], [-11.6, -5.36, 31.52], [-12.97, -7.59, 31.53], [-14.29, -5.24, 31.93], [-13.03, -3.19, 30.54], [-13.31, -5.84, 29.29], [-15.28, -4.64, 29.28], [-11.02, -4.42, 29.14], [-13.03, -3.19, 27.97], [-11.63, -5.42, 26.75], [-12.92, -7.53, 26.75], [-14.29, -5.24, 26.75], [-13.03, -3.18, 25.51], [-13.31, -5.83, 24.24], [-15.28, -4.63, 24.24], [-11.03, -4.43, 24.3], [-13.02, -3.18, 22.95], [-11.57, -5.31, 21.75], [-12.92, -7.53, 21.94], [-14.25, -5.24, 21.68], [-13.22, -3.08, 20.43], [-15.63, -2.9, 31.52], [-16.99, -5.12, 31.53], [-10.27, -7.71, 31.93], [-9.01, -5.65, 30.54], [-17.33, -3.38, 29.29], [-11.25, -7.1, 29.28], [-15.05, -1.95, 29.14], [-9.01, -5.65, 27.97], [-15.66, -2.95, 26.75], [-16.95, -5.06, 26.75], [-10.27, -7.71, 26.75], [-9.0, -5.65, 25.51], [-17.33, -3.37, 24.24], [-11.24, -7.1, 24.24], [-15.03, -1.93, 24.29], [-9.01, -5.64, 22.95], [-15.65, -2.94, 21.92], [-16.97, -5.1, 21.63], [-10.28, -7.67, 21.68], [-8.82, -5.77, 20.43]], "largest_force_eV_per_A": 0.034}, "notes_on_the_results": {"warnings": ["The joined cell has rearranged, moving an atom of Sb in TiSb₂ by 1.5 Å, and another search could end elsewhere."]}, "run_times": ["structure search with the learned potential PET-MAD and D3 (210 atoms): 409 s on 16 vCPUs (Intel Xeon).", "r²SCAN+rVV10 relaxation of a slab in our DFT code, 7 runs (90 to 210 atoms): 173 to 2,497 s each on 16 vCPUs (Intel Xeon).", "r²SCAN+rVV10 single point of a slab in our DFT code, 5 runs (90 to 210 atoms): 137 to 1,396 s each on 16 vCPUs (Intel Xeon).", "r²SCAN+rVV10 single point of a slab in our DFT code, 2 runs (210 atoms): 372 to 421 s each on 60 vCPUs (AMD EPYC, Intel Xeon)."]}